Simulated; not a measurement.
{"formula": "TiSe2", "space_group": "P-3m1", "property": "relaxed structure and ground state", "method": {"name": "PBEsol", "program": "dft", "in_general": "The crystal is relaxed with density functional theory in a plane-wave PAW code, using PBEsol, a GGA functional, with spin. DFT starts from a learned potential's guess (PET-MAD or PET-OMat) where that lies near the starting structure, and from the starting structure too where the guess goes far. A few collinear magnetic orders are tried wherever a moment survives, and the relaxation keeps the starting symmetry unless such an order lowers it. All this is at 0 K, for perfectly ordered crystals, without zero-point energy, spin–orbit coupling, a Hubbard U or long-range dispersion forces."}, "values": {"volume_Å3_per_atom": 20.75, "density_g_per_cm3": 5.49, "formation_energy_eV_per_atom": -1.139, "band_gap_eV": 0.0, "magnetic_order": "none"}, "structure": {"cell": {"a": 3.471, "c": 5.965}, "sites": [["Ti", "1a", 0, 0, 0], ["Se", "2d", "1/3", "2/3", 0.2596]], "relaxed_in": "PBEsol", "starting_structure": "a measured one from the Crystallography Open Database", "before_relaxation": {"space_group": "P-3m1", "cell": {"a": 3.548, "c": 5.998}, "sites": [["Ti", "1a", 0, 0, 0], ["Se", "2d", "1/3", "2/3", 0.25]]}}, "measured": ["Measured at an unlisted temperature: a = 3.548 Å and c = 5.998 Å (Angewandte Chemie (German Edition) 60, 68, 1948; COD 1537860). The relaxed volume is 4.8% smaller. In the measured cell, the relaxed fractional coordinates put every atom within 0.06 Å of its measured place."], "notes_on_the_results": {"notes": ["Relaxed TiSe₂: space group P-3m1, 3 atoms in the primitive cell, 20.75 Å³ per atom, 5.49 g/cm³", "Neighbours: Ti has 6 Se at 2.53 Å [TiSe₆ octahedron, angles 87 to 93°]. Se has 3 Ti at 2.53 Å. The shortest Ti–Ti distance is 3.47 Å.", "The strongest bonds, judged by their lengths, form layers, and the shortest contact between those is Se–Se at 3.50 Å.", "Formation energy: −1.139 eV per atom, from ω-Ti (space group P6/mmm; PBEsol puts this form 14 meV per atom lower than hcp Ti) and trigonal Se (space group P3_121).", "Magnetism: no moments. No lower state came from starting with parallel spins.", "Band gap (PBEsol): none, so it is a metal. The density of states at the Fermi level, averaged over about 0.1 eV, is 0.33 per eV per atom."]}, "run_times": {"this_calculation": ["PBEsol single point, 4 runs (3 atoms): from 1 s (600 k-points, light settings) to 4 s (600 k-points, spin-polarised, light settings) on 4 vCPUs (AMD EPYC), summing to 13 s.", "PBEsol relaxation (3 atoms, 648 k-points, 10 steps): 20 s on 4 vCPUs (AMD EPYC).", "PBEsol relaxation (3 atoms, 3,993 k-points, 6 steps): 22 s on 16 vCPUs (AMD EPYC).", "PBEsol single point with band energies (3 atoms, 847 k-points, bands at 348 k-points): 5 s on 4 vCPUs (AMD EPYC).", "Together these used 8.4 vCPU-minutes."]}}